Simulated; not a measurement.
{"conductor": "NiSi2 (fluorite)", "boundary": "Σ9 (114)[1-10] symmetric tilt boundary", "disorientation_deg": 38.9, "series": ["The resistance of grain boundaries in NiSi2 (fluorite): symmetric tilt about [1-10]", "The resistance of grain boundaries in NiSi2 (fluorite): the misorientation of the (114) twin, on other planes through [1-10]", "The resistance of the Σ9 (114)[1-10] symmetric tilt boundary in cubic conductors"], "method": "Landauer transmission at zero bias between two semi-infinite perfect crystals, from plane-wave PAW DFT in our DFT code, in r²SCAN, PBEsol and LAK (the meta-GGA of Lebeda, Aschebrock and Kümmel), all on one structure. The junction's potential comes from a slab of 264 atoms, with about 15 Å or more of each crystal, k-points that span 57 Å or more, Fermi–Dirac occupations at 300 K and no search for lower electronic states. Each crystal's potential comes from a bulk run of its own. The plane waves fade out smoothly around 480 eV in r²SCAN, 360 eV in PBEsol and 570 eV in LAK. The conductance per area, G, is averaged over the electrons' energies at 300 K, with the atoms at rest, and is summed over 912 inequivalent k-points in r²SCAN, which the program refined. With G₁ and G₂ the perfect crystals' ballistic conductances, the specific resistance is 1/G − (1/G₁ + 1/G₂)/2, a formula that takes the arriving electrons' directions to be randomised. 1 fΩ m² is 10⁻¹⁵ Ω m². In r²SCAN, PBEsol and LAK we left out the program's second self-consistent run, at 300 K and on refined k-points.", "structure_found_by": "The clean boundary is flat, ordered and at 0 K. 966 trials on interatomic potentials, ranked by the learned potential PET-MAD, proposed its forms, at the crystal's own composition. r²SCAN relaxed the best in a periodic bicrystal, whose boundaries are about 14 Å apart, and this is the lowest that ended soundly, or the simplest that ties with it. It was then set between two perfect crystals at r²SCAN's lattice, which were held at the offset of that bicrystal's grains, and r²SCAN relaxed the 26 Å between them again, in a slab with about 7 Å or more of each.", "tests": "On 15 ordered grain boundaries in 11 conductors, 25 Å of each crystal in the slab changed the resistance by at most 0.5%. Relaxing a region about 10 Å thicker around each of those boundaries changed its resistance by at most 2%. As a second code, SIESTA with TBtrans repeated 200 of our smaller ordered boundaries in PBEsol, on the same structures and by the same formula. Of those, 95 had a guest, and 183 were drawn at random. It gave no result on 2 more. Our DFT code's whole resistance differed from SIESTA's by a median 1.3%, and by at most 20%.", "lab_check": "We found no usable measurement of the resistance of a boundary or fault in such a compound. On elemental metals' clean boundaries this method missed its lab check, as in earlier studies, since real polycrystals resisted up to several times as much.", "doubts": ["Some of these results are doubtful; see the notes after them."], "results": {"r²SCAN": {"specific_resistance_fOhm_m2": 4.45, "conductance_per_fOhm_m2": 0.1578, "perfect_crystal's_ballistic_conductance_per_fOhm_m2": 0.531, "percent_of_channels_reflected": 70.3, "program's_estimate_of_the_k_sum's_error_in_the_conductance_percent": 0.8}, "PBEsol": {"specific_resistance_fOhm_m2": 3.74, "conductance_per_fOhm_m2": 0.182, "perfect_crystal's_ballistic_conductance_per_fOhm_m2": 0.569, "percent_of_channels_reflected": 68.0, "program's_estimate_of_the_k_sum's_error_in_the_conductance_percent": 0.8}, "LAK": {"specific_resistance_fOhm_m2": 4.92, "conductance_per_fOhm_m2": 0.1455, "perfect_crystal's_ballistic_conductance_per_fOhm_m2": 0.511, "percent_of_channels_reflected": 71.5, "program's_estimate_of_the_k_sum's_error_in_the_conductance_percent": 0.8}}, "range_across_methods_as_percent_of_their_mean": 27.1, "resistivity_that_one_such_boundary_across_a_line_every_10_nm_would_add_uOhm_cm": {"r²SCAN": 44.5, "PBEsol": 37.4, "LAK": 49.2}, "copper_calculated_likewise": {"boundary": "Σ5 (210)[001] symmetric tilt boundary", "specific_resistance_fOhm_m2": {"r²SCAN": 0.142, "PBEsol": 0.14, "LAK": 0.146}, "this_boundary's_over_that": {"r²SCAN": 31, "PBEsol": 27, "LAK": 34}}, "the_boundary": {"about": "In r²SCAN, for the clean boundary in the periodic bicrystal. A bond joins unlike atoms within 2.92 Å. An atom is disturbed if its neighbours lie, as a root mean square, over a tenth of the shortest bond from their places in either grain. The grains are distorted even in their middles, so the bicrystal's two boundaries interact. ", "lattice_constants_A": [5.386, 5.386, 5.386], "energy_J_m2": 0.861, "excess_volume_A3_per_A2": 0.18, "repeat's_area_A2": 61.5, "the_boundary's_plane_is": "no mirror or glide plane", "disturbed_atoms_per_nm2": 55.2, "net_bonds_missing_per_nm2": 11.4, "shortest_distances_A": {"bicrystal": {"Ni–Ni": 2.52, "Ni–Si": 2.21, "Si–Si": 2.31}, "bulk": {"Ni–Ni": 3.81, "Ni–Si": 2.33, "Si–Si": 2.69}}}, "its_electrons": {"method": "r²SCAN", "percent_reflected_at_0.15_eV_below_the_Fermi_level_at_it_and_0.15_eV_above": [67, 70, 72], "least_and_most_Bader_charge_e": {"between_the_crystals": {"Si": [0.11, 0.62], "Ni": [-1.18, -0.72]}, "in_the_lower_crystal": {"Si": 0.49, "Ni": -0.99}}}, "structure": {"repeat_in_the_plane_A": [[3.8085, 0.0, 0.0], [0.0, 16.1583, 0.0]], "lower_crystal": {"fills_the_heights_below_A": 1.522, "vectors_A": [[-3.8085, 0.0, 0.0], [0.0, -16.1583, 0.0], [1.9043, -6.2838, 0.6348]], "atoms_A": [["Ni", 2.878, 12.75, 6.917], ["Si", 2.878, 14.097, 8.821], ["Si", 2.878, 16.79, 12.63]]}, "atoms_between_A": [["Si", 0.973, 10.523, 1.839], ["Si", 0.976, 2.429, 1.828], ["Ni", 2.878, 14.554, 1.851], ["Si", 2.879, 4.229, 2.462], ["Si", 2.875, 12.312, 2.476], ["Ni", 0.973, 8.269, 2.455], ["Si", 0.974, 14.116, 3.124], ["Si", 0.975, 6.025, 3.095], ["Ni", 2.881, 1.993, 3.102], ["Si", 2.877, 7.815, 3.708], ["Si", 2.88, 15.91, 3.752], ["Ni", 0.97, 11.873, 3.763], ["Si", 0.977, 1.549, 4.375], ["Si", 0.968, 9.615, 4.346], ["Ni", 2.88, 5.583, 4.357], ["Si", 2.875, 11.421, 5.025], ["Si", 2.884, 3.343, 5.005], ["Ni", 0.975, 15.475, 5.032], ["Si", 0.977, 5.131, 5.621], ["Si", 0.972, 13.234, 5.666], ["Ni", 2.871, 9.149, 5.587], ["Si", 2.88, 15.035, 6.304], ["Si", 2.879, 6.917, 6.265], ["Ni", 0.981, 2.909, 6.271], ["Si", 0.967, 8.691, 6.845], ["Si", 0.984, 0.679, 6.933], ["Ni", 2.874, 12.79, 6.943], ["Si", 2.887, 2.468, 7.548], ["Si", 2.866, 10.52, 7.47], ["Ni", 0.976, 6.458, 7.527], ["Ni", 2.89, 0.256, 8.194], ["Si", 0.987, 4.225, 8.202], ["Si", 0.969, 12.343, 8.209], ["Ni", 0.961, 10.046, 8.676], ["Si", 2.881, 14.183, 8.83], ["Si", 2.882, 6.005, 8.803], ["Si", 0.988, 15.979, 9.473], ["Ni", 2.894, 3.773, 9.462], ["Si", 0.97, 7.828, 9.426], ["Si", 2.864, 9.617, 9.953], ["Si", 2.916, 1.548, 10.169], ["Ni", 0.976, 13.773, 10.091], ["Si", 0.901, 11.452, 10.571], ["Ni", 2.875, 7.375, 10.622], ["Si", 0.992, 3.35, 10.76], ["Si", 2.883, 5.184, 11.381], ["Ni", 1.02, 1.094, 11.413], ["Si", 2.886, 13.282, 11.358], ["Ni", 2.779, 11.032, 11.674], ["Si", 0.973, 7.018, 12.03], ["Si", 1.078, 15.017, 12.102], ["Si", 2.86, 8.836, 12.419], ["Ni", 0.979, 4.737, 12.552], ["Si", 2.926, 0.619, 12.751], ["Si", 1.006, 2.533, 13.316], ["Ni", 3.025, 14.485, 13.382], ["Si", 3.42, 12.21, 13.575], ["Si", 1.464, 10.825, 13.606], ["Ni", 0.936, 8.616, 13.687], ["Si", 2.879, 4.299, 13.95], ["Ni", 2.915, 2.025, 14.572], ["Si", 1.054, 14.983, 14.749], ["Si", 2.865, 9.121, 14.961], ["Ni", 0.964, 5.256, 14.999], ["Si", 1.004, 1.083, 15.456], ["Si", 0.961, 7.428, 15.585], ["Ni", 2.733, 11.361, 15.566], ["Si", 2.87, 13.629, 15.716], ["Si", 2.865, 5.695, 16.145], ["Si", 0.863, 11.827, 16.694], ["Si", 0.952, 3.888, 16.776], ["Ni", 2.854, 7.893, 16.907], ["Si", 2.862, 2.196, 16.947], ["Ni", 0.927, 14.165, 17.069], ["Si", 2.815, 10.132, 17.426], ["Si", 0.943, 0.272, 17.733], ["Si", 0.944, 8.351, 18.069], ["Ni", 2.855, 4.352, 18.059], ["Si", 2.835, 14.685, 18.327], ["Si", 2.843, 6.549, 18.717], ["Ni", 0.912, 10.576, 18.703], ["Ni", 2.851, 0.819, 18.948], ["Si", 0.926, 12.881, 19.03], ["Si", 0.948, 4.767, 19.267], ["Si", 2.819, 11.081, 19.878], ["Si", 2.845, 2.966, 19.867], ["Ni", 0.937, 7.0, 19.962], ["Ni", 2.832, 13.368, 20.297], ["Si", 0.943, 1.208, 20.288], ["Si", 0.924, 9.255, 20.555], ["Si", 2.836, 15.603, 20.915], ["Si", 2.84, 7.479, 21.179], ["Ni", 0.939, 3.399, 21.149], ["Si", 0.929, 13.789, 21.603], ["Si", 0.936, 5.629, 21.801], ["Ni", 2.828, 9.726, 21.789], ["Si", 2.843, 3.849, 22.387], ["Si", 2.83, 12.018, 22.275], ["Ni", 0.931, 16.028, 22.226], ["Si", 0.925, 10.182, 23.02], ["Si", 0.934, 2.055, 23.01], ["Ni", 2.84, 6.101, 23.04], ["Si", 2.836, 0.28, 23.546], ["Si", 2.833, 8.362, 23.661], ["Ni", 0.926, 12.443, 23.545], ["Si", 0.934, 6.564, 24.289], ["Si", 0.929, 14.678, 24.176], ["Ni", 2.837, 2.507, 24.278], ["Si", 2.831, 12.868, 24.847], ["Si", 2.837, 4.743, 24.912], ["Ni", 0.929, 8.813, 24.906], ["Si", 0.933, 2.953, 25.527], ["Si", 0.929, 11.083, 25.478], ["Ni", 2.833, 15.103, 25.483], ["Si", 2.834, 9.258, 26.169], ["Si", 2.835, 1.162, 26.161], ["Ni", 0.932, 5.205, 26.161], ["Si", 0.929, 15.527, 26.773], ["Si", 0.93, 7.458, 26.799], ["Ni", 2.834, 11.502, 26.756]], "upper_crystal": {"fills_the_heights_above_A": 27.097, "vectors_A": [[3.8085, 0.0, 0.0], [0.0, 16.1583, 0.0], [-1.9043, 6.2838, 0.6348]], "atoms_A": [["Ni", 0.931, 3.408, 21.067], ["Si", 0.931, 2.061, 22.971], ["Si", 0.931, -0.632, 26.78]]}}, "notes_on_the_results": {"doubts": ["Few or none of the search's random starts led straight to this form, so a lower one may well exist."]}, "run_times": ["r²SCAN relaxation between two leads, in our DFT code (186 atoms): 261 s on 32 vCPUs (AMD EPYC).", "r²SCAN transmission in our DFT code, in which at least one calculation stopped for want of memory (264 atoms): 1,074 s on 32 vCPUs (Intel Xeon).", "r²SCAN transmission in our DFT code (264 atoms): 17,489 s on 32 vCPUs (Intel Xeon).", "PBEsol transmission in our DFT code (264 atoms): 3,758 s on 32 vCPUs (AMD EPYC).", "LAK transmission in our DFT code, in which at least one calculation stopped for want of memory: 1,190 s on 32 vCPUs (Intel Xeon).", "LAK transmission in our DFT code (264 atoms): 20,282 s on 32 vCPUs (Intel Xeon)."]}